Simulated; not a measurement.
{"material": "amorphous Nb₀.₉Hf₀.₁O₂.₄₅ on Ge", "family": "amorphous insulators on silicon, germanium and other cubic channels", "design": {"channel": "Ge", "host": "Nb", "guest": "Hf", "share": 0.1, "nitrogen": 0}, "what": "one periodic stack of amorphous Nb₀.₉Hf₀.₁O₂.₄₅ and Ge(001), with two interfaces", "formula": "Hf4Nb32Ge88O104", "method": "A stack is periodic, with two abrupt interfaces on Ge(001), and has no native oxide, interlayer, hydrogen or fixed charge. The insulator has just enough extra anions to take the electrons of the faces' cut bonds. The insulator was melted and quenched between the faces by the learned potential PET-MAD, with every mass set to 25 u, under restraints that keep the channel whole, its back bonds free of anions, the anions apart and the film unpolarised. Then r²SCAN relaxed it for up to about eight steps at one k-point, with the channel's inner planes held, and lined up the two sides by the potentials at their atoms. The insulator's edges are medians over 6 cells of the glass alone, which PET-MAD quenched and r²SCAN relaxed. They are from PBE0 with 1/ε∞ of exact exchange, in one snapshot of PET-MAD's zero-point and 300 K vibrations. The channel's edges are HSE06's at r²SCAN's lattice, with the valence edge raised as spin–orbit coupling raises r²SCAN's. The code is our DFT code, but for the channel's lattice and spin–orbit shift and the glass's ε∞, which are VASP's.", "check_against_measurements": {"summary": "This method failed its check, against internal photoemission from one group on 12 channels and photoemission from seven groups on silicon. Between channels, a change in the insulator's conduction edge over the channel's valence edge was 0.68 eV off (root mean square), where 0.5 was allowed and predicting no change gives 0.70. A change of insulator was 0.69 eV off for electrons, against 0.64, and 0.87 for holes, against 0.92. Without silica, both were about twice as far off as predicting no change. Against internal photoemission, the conduction edges of insulators other than silica lay 0.5 eV too low on silicon, on average, and 0.5 eV too high on germanium. Barriers for holes were 0.7 eV too high on average, and Al₂O₃'s and HfO₂'s on silicon 0.9 to 2.3 eV too high. Nine of the alloy channels weren't compared, SiGe among them. The channel's gap, which the barrier for electrons subtracts, is unchecked, as are the density, the permittivity and the bonds.", "properties": {}}, "caveats": ["The potential feels no long-range field, and it sets where the ions near the interface end up, and so the interface's dipole. Melting eight pairs again in r²SCAN moved their mean barriers by up to 0.7 eV, and the standard errors leave that out.", "A stack has a gap if r²SCAN gives it over 0.3 eV at its one k-point. The others are averaged in, and the mean is unsound if they are the majority.", "By our own rule, a cell is partly crystallised if its cations' strongest Bragg peak is over half a perfect crystal's. Glassy ones have 0.15 to 0.4 of it, and some lie between.", "The hybrid's gaps of these glasses can miss those of real films by about 2 eV either way. Silica's is 9.9 eV against a measured 8.9 (Afanas'ev and Stesmans, 2000)."], "this_stack": {"electron_barrier_ev": 1.292, "hole_barrier_ev": 3.445, "r2scan_gap_at_one_k_point_ev": 0.645}, "mean_of_all_stacks": {"electron_barrier_ev": 1.353, "hole_barrier_ev": 3.382, "percent_with_a_gap": 100.0}, "partly_crystallised": false, "strongest_bragg_peak_of_the_cations": 0.299, "mean_atom_of_the_channel_faces": {"bonds_to_insulator_anions": 2.125, "bonds_to_insulator_cations": 0.0, "bonds_along_the_face": 0.0, "share_with_under_four_bonds": 0.0}, "largest_force_left_ev_angstrom": 0.502, "quench_ps": 14.7, "structure_from_learned_potential": {"lattice_angstrom": [[11.361, 0.0, 0.0], [0.0, 11.361, 0.0], [0.0, 0.0, 35.347]], "sites_fractional": [["Ge", 0.9739, 0.9645, 0.4029], ["Ge", 0.2709, 0.2731, 0.4012], ["Ge", 0.0269, 0.5262, 0.4141], ["Ge", 0.2226, 0.7331, 0.399], ["Ge", 0.5134, 0.035, 0.4127], ["Ge", 0.7201, 0.2482, 0.407], ["Ge", 0.4859, 0.4711, 0.4046], ["Ge", 0.7696, 0.7561, 0.3962], ["Ge", 0.1234, 0.3858, 0.3642], ["Ge", 0.3783, 0.1257, 0.3642], ["Ge", 0.1203, 0.8757, 0.3585], ["Ge", 0.3764, 0.6187, 0.3653], ["Ge", 0.6201, 0.3719, 0.3596], ["Ge", 0.8715, 0.1322, 0.3696], ["Ge", 0.618, 0.883, 0.3678], ["Ge", 0.8886, 0.6163, 0.36], ["Ge", 0.999, 0.2518, 0.3253], ["Ge", 0.2526, 0.0032, 0.3227], ["Ge", 0.9988, 0.7481, 0.3194], ["Ge", 0.2502, 0.5017, 0.3222], ["Ge", 0.4972, 0.2465, 0.3209], ["Ge", 0.749, 0.0039, 0.3253], ["Ge", 0.4988, 0.753, 0.3251], ["Ge", 0.7505, 0.4998, 0.3219], ["Ge", 0.125, 0.125, 0.2812], ["Ge", 0.375, 0.375, 0.2812], ["Ge", 0.125, 0.625, 0.2812], ["Ge", 0.375, 0.875, 0.2812], ["Ge", 0.625, 0.125, 0.2812], ["Ge", 0.875, 0.375, 0.2812], ["Ge", 0.625, 0.625, 0.2812], ["Ge", 0.875, 0.875, 0.2812], ["Ge", 0.0, 0.0, 0.2411], ["Ge", 0.25, 0.25, 0.2411], ["Ge", 0.0, 0.5, 0.2411], ["Ge", 0.25, 0.75, 0.2411], ["Ge", 0.5, 0.0, 0.2411], ["Ge", 0.75, 0.25, 0.2411], ["Ge", 0.5, 0.5, 0.2411], ["Ge", 0.75, 0.75, 0.2411], ["Ge", 0.125, 0.375, 0.2009], ["Ge", 0.375, 0.125, 0.2009], ["Ge", 0.125, 0.875, 0.2009], ["Ge", 0.375, 0.625, 0.2009], ["Ge", 0.625, 0.375, 0.2009], ["Ge", 0.875, 0.125, 0.2009], ["Ge", 0.625, 0.875, 0.2009], ["Ge", 0.875, 0.625, 0.2009], ["Ge", 0.0, 0.25, 0.1607], ["Ge", 0.25, 0.0, 0.1607], ["Ge", 0.0, 0.75, 0.1607], ["Ge", 0.25, 0.5, 0.1607], ["Ge", 0.5, 0.25, 0.1607], ["Ge", 0.75, 0.0, 0.1607], ["Ge", 0.5, 0.75, 0.1607], ["Ge", 0.75, 0.5, 0.1607], ["Ge", 0.125, 0.125, 0.1205], ["Ge", 0.375, 0.375, 0.1205], ["Ge", 0.125, 0.625, 0.1205], ["Ge", 0.375, 0.875, 0.1205], ["Ge", 0.625, 0.125, 0.1205], ["Ge", 0.875, 0.375, 0.1205], ["Ge", 0.625, 0.625, 0.1205], ["Ge", 0.875, 0.875, 0.1205], ["Ge", 0.0007, 0.9984, 0.0809], ["Ge", 0.2566, 0.2463, 0.0821], ["Ge", 0.0047, 0.4951, 0.08], ["Ge", 0.2574, 0.7444, 0.0791], ["Ge", 0.512, 0.9909, 0.0779], ["Ge", 0.7526, 0.2476, 0.0789], ["Ge", 0.5052, 0.5, 0.0808], ["Ge", 0.7518, 0.7491, 0.0794], ["Ge", 0.1391, 0.3733, 0.0424], ["Ge", 0.3925, 0.1336, 0.0426], ["Ge", 0.1262, 0.8707, 0.0425], ["Ge", 0.3999, 0.6334, 0.0385], ["Ge", 0.6348, 0.3821, 0.0405], ["Ge", 0.8846, 0.1255, 0.039], ["Ge", 0.653, 0.8814, 0.0341], ["Ge", 0.8786, 0.6187, 0.0415], ["Ge", 0.0382, 0.2313, 0.0007], ["Ge", 0.2502, 0.0133, 0.0108], ["Ge", 0.9911, 0.7531, 0.0017], ["Ge", 0.2842, 0.4838, 0.0064], ["Ge", 0.4921, 0.2822, 0.0005], ["Ge", 0.8172, 0.9865, 0.9888], ["Ge", 0.5561, 0.7246, 0.9936], ["Ge", 0.7571, 0.5041, 0.9979], ["O", 0.0366, 0.4842, 0.9134], ["Nb", 0.3697, 0.9758, 0.5055], ["O", 0.0931, 0.6717, 0.4237], ["Nb", 0.1826, 0.9483, 0.7941], ["O", 0.189, 0.1911, 0.886], ["Nb", 0.968, 0.7984, 0.9126], ["O", 0.837, 0.8267, 0.6609], ["Nb", 0.1509, 0.5955, 0.9219], ["O", 0.6603, 0.0472, 0.8786], ["O", 0.4921, 0.7706, 0.9501], ["O", 0.9715, 0.3338, 0.8591], ["Nb", 0.3294, 0.3803, 0.8005], ["O", 0.2458, 0.9402, 0.6869], ["O", 0.1965, 0.7371, 0.6409], ["Nb", 0.3005, 0.8604, 0.643], ["O", 0.2748, 0.9913, 0.8397], ["Hf", 0.9998, 0.4381, 0.8082], ["O", 0.5437, 0.5333, 0.7029], ["O", 0.1458, 0.1111, 0.9859], ["Nb", 0.5955, 0.2979, 0.9067], ["O", 0.43, 0.9479, 0.8881], ["O", 0.496, 0.036, 0.826], ["O", 0.93, 0.5689, 0.6798], ["O", 0.1152, 0.0993, 0.582], ["Nb", 0.2771, 0.0985, 0.6995], ["O", 0.7, 0.8647, 0.5947], ["O", 0.9598, 0.2375, 0.464], ["Nb", 0.7342, 0.5195, 0.456], ["Nb", 0.2692, 0.68, 0.7437], ["O", 0.6238, 0.2925, 0.7127], ["O", 0.0333, 0.6993, 0.9562], ["O", 0.0079, 0.7301, 0.501], ["Nb", 0.2601, 0.1268, 0.5897], ["O", 0.6146, 0.6131, 0.8621], ["O", 0.2961, 0.1348, 0.6492], ["O", 0.8647, 0.8624, 0.4177], ["O", 0.7079, 0.0028, 0.9528], ["O", 0.0085, 0.5019, 0.5401], ["O", 0.3995, 0.5847, 0.6462], ["O", 0.5747, 0.8119, 0.8214], ["Nb", 0.9146, 0.6196, 0.5297], ["O", 0.1409, 0.7992, 0.757], ["Nb", 0.4274, 0.8735, 0.8367], ["O", 0.5727, 0.2568, 0.9585], ["O", 0.2617, 0.2935, 0.5891], ["O", 0.395, 0.723, 0.7136], ["O", 0.8827, 0.8436, 0.9781], ["O", 0.4573, 0.8182, 0.647], ["Nb", 0.7715, 0.5796, 0.872], ["Hf", 0.0942, 0.0951, 0.9267], ["O", 0.1897, 0.3978, 0.6649], ["O", 0.3447, 0.0967, 0.5406], ["O", 0.7561, 0.4382, 0.8969], ["O", 0.3458, 0.9246, 0.9837], ["Hf", 0.9107, 0.3508, 0.9163], ["O", 0.4546, 0.2053, 0.8965], ["O", 0.0839, 0.0909, 0.8137], ["O", 0.1504, 0.2052, 0.7088], ["Nb", 0.7667, 0.8706, 0.7083], ["O", 0.9993, 0.6125, 0.7735], ["O", 0.9404, 0.2838, 0.7919], ["O", 0.498, 0.3824, 0.7747], ["O", 0.0338, 0.8746, 0.8125], ["O", 0.2965, 0.9497, 0.6012], ["O", 0.1087, 0.4499, 0.4508], ["O", 0.2095, 0.207, 0.442], ["O", 0.2511, 0.7616, 0.9284], ["Nb", 0.9009, 0.55, 0.7274], ["O", 0.6208, 0.142, 0.4265], ["O", 0.6461, 0.6524, 0.6345], ["O", 0.6355, 0.7749, 0.6976], ["O", 0.6403, 0.1382, 0.7739], ["O", 0.8707, 0.5339, 0.8328], ["Nb", 0.5187, 0.675, 0.6708], ["O", 0.1771, 0.5276, 0.5958], ["O", 0.0224, 0.4223, 0.7409], ["O", 0.4387, 0.1124, 0.7164], ["Nb", 0.0976, 0.2968, 0.4723], ["O", 0.6801, 0.8842, 0.7588], ["O", 0.3785, 0.3702, 0.4213], ["O", 0.1301, 0.3069, 0.5237], ["O", 0.1974, 0.5734, 0.709], ["O", 0.4187, 0.4801, 0.8363], ["Nb", 0.9669, 0.7831, 0.7744], ["O", 0.0673, 0.7055, 0.8844], ["Nb", 0.3628, 0.869, 0.9328], ["Nb", 0.6024, 0.1397, 0.7239], ["Nb", 0.3286, 0.1175, 0.8756], ["Nb", 0.448, 0.5681, 0.8765], ["O", 0.5243, 0.4453, 0.9084], ["Nb", 0.6397, 0.1197, 0.8302], ["Nb", 0.9589, 0.1753, 0.8317], ["O", 0.8444, 0.4227, 0.9669], ["O", 0.209, 0.8999, 0.5082], ["O", 0.0069, 0.3352, 0.6017], ["O", 0.2286, 0.0345, 0.7541], ["O", 0.7619, 0.231, 0.9138], ["O", 0.288, 0.3533, 0.7469], ["O", 0.34, 0.2442, 0.827], ["O", 0.1723, 0.4212, 0.8141], ["O", 0.2002, 0.5487, 0.9709], ["O", 0.6508, 0.6065, 0.9784], ["Nb", 0.7689, 0.7518, 0.6168], ["O", 0.3761, 0.3759, 0.9847], ["O", 0.2937, 0.5457, 0.8993], ["Nb", 0.1205, 0.8238, 0.4729], ["O", 0.8576, 0.9087, 0.8912], ["O", 0.7752, 0.4495, 0.7402], ["O", 0.3166, 0.5774, 0.7779], ["O", 0.0293, 0.2635, 0.9512], ["O", 0.2715, 0.0328, 0.9228], ["O", 0.8699, 0.683, 0.5762], ["O", 0.4609, 0.8775, 0.5265], ["Nb", 0.7977, 0.0535, 0.9094], ["Nb", 0.6038, 0.4563, 0.7437], ["O", 0.9165, 0.063, 0.9549], ["O", 0.408, 0.7319, 0.8672], ["O", 0.3257, 0.8356, 0.7958], ["O", 0.813, 0.0991, 0.8258], ["O", 0.5652, 0.5068, 0.4459], ["O", 0.2614, 0.7976, 0.444], ["O", 0.7065, 0.0289, 0.6995], ["O", 0.8947, 0.5302, 0.441], ["O", 0.0699, 0.9226, 0.9221], ["O", 0.7417, 0.3543, 0.4431], ["O", 0.829, 0.7602, 0.8116], ["O", 0.0518, 0.9485, 0.4483], ["O", 0.9549, 0.13, 0.8889], ["O", 0.8328, 0.6812, 0.907], ["Hf", 0.2297, 0.563, 0.6467], ["Nb", 0.1601, 0.3719, 0.7149], ["O", 0.7145, 0.6739, 0.435], ["Nb", 0.1215, 0.3825, 0.5745], ["O", 0.913, 0.896, 0.7388], ["O", 0.6206, 0.2675, 0.85], ["O", 0.4375, 0.0124, 0.4563], ["Nb", 0.6846, 0.7499, 0.787], ["O", 0.7729, 0.5566, 0.5073], ["O", 0.8205, 0.7021, 0.7396], ["O", 0.623, 0.5989, 0.7741]]}, "structure_after_r2scan": {"lattice_angstrom": [[11.361, 0.0, 0.0], [0.0, 11.361, 0.0], [0.0, 0.0, 35.347]], "sites_fractional": [["Ge", 0.9697, 0.9613, 0.404], ["Ge", 0.2718, 0.2704, 0.3976], ["Ge", 0.0197, 0.5245, 0.4121], ["Ge", 0.2256, 0.7399, 0.3998], ["Ge", 0.5149, 0.0283, 0.4062], ["Ge", 0.716, 0.2443, 0.4046], ["Ge", 0.4826, 0.4697, 0.4017], ["Ge", 0.765, 0.7536, 0.3944], ["Ge", 0.1218, 0.3855, 0.3639], ["Ge", 0.3788, 0.1246, 0.3615], ["Ge", 0.1174, 0.8769, 0.3595], ["Ge", 0.3746, 0.6213, 0.3652], ["Ge", 0.6199, 0.3717, 0.3583], ["Ge", 0.8716, 0.1308, 0.3708], ["Ge", 0.6198, 0.8804, 0.3649], ["Ge", 0.8884, 0.619, 0.3598], ["Ge", 0.9984, 0.2502, 0.3248], ["Ge", 0.2506, 0.0012, 0.3217], ["Ge", 0.9993, 0.7487, 0.319], ["Ge", 0.2492, 0.5013, 0.3219], ["Ge", 0.4975, 0.2472, 0.3194], ["Ge", 0.7515, 0.0041, 0.3243], ["Ge", 0.4981, 0.7522, 0.3236], ["Ge", 0.7519, 0.5003, 0.3213], ["Ge", 0.125, 0.125, 0.2812], ["Ge", 0.375, 0.375, 0.2812], ["Ge", 0.125, 0.625, 0.2812], ["Ge", 0.375, 0.875, 0.2812], ["Ge", 0.625, 0.125, 0.2812], ["Ge", 0.875, 0.375, 0.2812], ["Ge", 0.625, 0.625, 0.2812], ["Ge", 0.875, 0.875, 0.2812], ["Ge", 0.0, 0.0, 0.2411], ["Ge", 0.25, 0.25, 0.2411], ["Ge", 0.0, 0.5, 0.2411], ["Ge", 0.25, 0.75, 0.2411], ["Ge", 0.5, 0.0, 0.2411], ["Ge", 0.75, 0.25, 0.2411], ["Ge", 0.5, 0.5, 0.2411], ["Ge", 0.75, 0.75, 0.2411], ["Ge", 0.125, 0.375, 0.2009], ["Ge", 0.375, 0.125, 0.2009], ["Ge", 0.125, 0.875, 0.2009], ["Ge", 0.375, 0.625, 0.2009], ["Ge", 0.625, 0.375, 0.2009], ["Ge", 0.875, 0.125, 0.2009], ["Ge", 0.625, 0.875, 0.2009], ["Ge", 0.875, 0.625, 0.2009], ["Ge", 0.0, 0.25, 0.1607], ["Ge", 0.25, 0.0, 0.1607], ["Ge", 0.0, 0.75, 0.1607], ["Ge", 0.25, 0.5, 0.1607], ["Ge", 0.5, 0.25, 0.1607], ["Ge", 0.75, 0.0, 0.1607], ["Ge", 0.5, 0.75, 0.1607], ["Ge", 0.75, 0.5, 0.1607], ["Ge", 0.125, 0.125, 0.1205], ["Ge", 0.375, 0.375, 0.1205], ["Ge", 0.125, 0.625, 0.1205], ["Ge", 0.375, 0.875, 0.1205], ["Ge", 0.625, 0.125, 0.1205], ["Ge", 0.875, 0.375, 0.1205], ["Ge", 0.625, 0.625, 0.1205], ["Ge", 0.875, 0.875, 0.1205], ["Ge", 0.9973, 0.0014, 0.0807], ["Ge", 0.2526, 0.2497, 0.0816], ["Ge", 0.9999, 0.4986, 0.0804], ["Ge", 0.2526, 0.7488, 0.0793], ["Ge", 0.5073, 0.9954, 0.0774], ["Ge", 0.7496, 0.2496, 0.0794], ["Ge", 0.4997, 0.5038, 0.0811], ["Ge", 0.7465, 0.7539, 0.0796], ["Ge", 0.1301, 0.3754, 0.0416], ["Ge", 0.385, 0.1358, 0.0406], ["Ge", 0.121, 0.8743, 0.0412], ["Ge", 0.3884, 0.634, 0.0383], ["Ge", 0.6265, 0.3824, 0.0413], ["Ge", 0.876, 0.1255, 0.0381], ["Ge", 0.6425, 0.8821, 0.033], ["Ge", 0.871, 0.6226, 0.042], ["Ge", 0.0273, 0.2329, 0.0012], ["Ge", 0.2404, 0.0182, 0.0087], ["Ge", 0.9796, 0.7598, 0.003], ["Ge", 0.2737, 0.4856, 0.006], ["Ge", 0.483, 0.2889, 0.0], ["Ge", 0.7977, 0.9896, 0.9886], ["Ge", 0.5389, 0.7268, 0.9944], ["Ge", 0.7402, 0.5127, 0.0003], ["O", 0.0166, 0.4905, 0.9144], ["Nb", 0.3491, 0.9131, 0.4884], ["O", 0.0981, 0.6691, 0.4256], ["Nb", 0.1589, 0.9663, 0.7959], ["O", 0.1648, 0.2076, 0.8875], ["Nb", 0.9457, 0.8048, 0.916], ["O", 0.8463, 0.821, 0.659], ["Nb", 0.1332, 0.6023, 0.9221], ["O", 0.6555, 0.0487, 0.871], ["O", 0.4766, 0.7716, 0.95], ["O", 0.9387, 0.3441, 0.8611], ["Nb", 0.2976, 0.3971, 0.7981], ["O", 0.2276, 0.9099, 0.6801], ["O", 0.1871, 0.6877, 0.6319], ["Nb", 0.2891, 0.8094, 0.6404], ["O", 0.2599, 0.0194, 0.8393], ["Hf", 0.9798, 0.4647, 0.8148], ["O", 0.5122, 0.5285, 0.6997], ["O", 0.1314, 0.1148, 0.9844], ["Nb", 0.5777, 0.3094, 0.9046], ["O", 0.4142, 0.9614, 0.8873], ["O", 0.4791, 0.0425, 0.8228], ["O", 0.8513, 0.5679, 0.6698], ["O", 0.0941, 0.0311, 0.5656], ["Nb", 0.2539, 0.0705, 0.689], ["O", 0.6952, 0.8148, 0.5983], ["O", 0.9581, 0.2224, 0.4374], ["Nb", 0.726, 0.5151, 0.4543], ["Nb", 0.2327, 0.6552, 0.7255], ["O", 0.5883, 0.2816, 0.7096], ["O", 0.022, 0.7016, 0.9582], ["O", 0.9782, 0.7069, 0.5006], ["Nb", 0.2368, 0.0648, 0.5745], ["O", 0.594, 0.6288, 0.8613], ["O", 0.2668, 0.1047, 0.6403], ["O", 0.8633, 0.8542, 0.4168], ["O", 0.6905, 0.0071, 0.951], ["O", 0.985, 0.4709, 0.5374], ["O", 0.3967, 0.5298, 0.6331], ["O", 0.5425, 0.8135, 0.815], ["Nb", 0.8956, 0.5962, 0.5324], ["O", 0.0982, 0.7484, 0.7404], ["Nb", 0.4076, 0.888, 0.8358], ["O", 0.5626, 0.2751, 0.9568], ["O", 0.2286, 0.2326, 0.5738], ["O", 0.3502, 0.711, 0.6922], ["O", 0.8742, 0.8505, 0.9772], ["O", 0.4484, 0.7689, 0.6298], ["Nb", 0.7443, 0.5933, 0.8781], ["Hf", 0.071, 0.1004, 0.9261], ["O", 0.2096, 0.3517, 0.6605], ["O", 0.3216, 0.0262, 0.5278], ["O", 0.7268, 0.4453, 0.8996], ["O", 0.3359, 0.9361, 0.9794], ["Hf", 0.888, 0.3627, 0.9195], ["O", 0.4406, 0.2127, 0.896], ["O", 0.0612, 0.1014, 0.8132], ["O", 0.1269, 0.1755, 0.7024], ["Nb", 0.7485, 0.8557, 0.6998], ["O", 0.9552, 0.582, 0.7693], ["O", 0.9475, 0.313, 0.7913], ["O", 0.4602, 0.3802, 0.7702], ["O", 0.0287, 0.8613, 0.8008], ["O", 0.2764, 0.9119, 0.6014], ["O", 0.0968, 0.4405, 0.4492], ["O", 0.2128, 0.2031, 0.4391], ["O", 0.2333, 0.7672, 0.9278], ["Nb", 0.8655, 0.5283, 0.7179], ["O", 0.617, 0.1356, 0.4227], ["O", 0.6346, 0.5892, 0.624], ["O", 0.6394, 0.7484, 0.677], ["O", 0.612, 0.1229, 0.7688], ["O", 0.854, 0.563, 0.8412], ["Nb", 0.5093, 0.6324, 0.6537], ["O", 0.1654, 0.4697, 0.5869], ["O", 0.9866, 0.4052, 0.7163], ["O", 0.4148, 0.0906, 0.708], ["Nb", 0.0797, 0.2802, 0.4619], ["O", 0.6347, 0.847, 0.7457], ["O", 0.3753, 0.3693, 0.418], ["O", 0.0679, 0.2615, 0.5139], ["O", 0.1685, 0.5365, 0.6952], ["O", 0.3939, 0.5147, 0.8285], ["Nb", 0.9439, 0.7666, 0.7645], ["O", 0.04, 0.7102, 0.8865], ["Nb", 0.3516, 0.8692, 0.9302], ["Nb", 0.5755, 0.1253, 0.7186], ["Nb", 0.304, 0.1319, 0.8778], ["Nb", 0.423, 0.5818, 0.8728], ["O", 0.4965, 0.453, 0.9021], ["Nb", 0.6211, 0.1294, 0.826], ["Nb", 0.9396, 0.196, 0.8304], ["O", 0.8232, 0.4305, 0.9679], ["O", 0.1856, 0.8431, 0.5085], ["O", 0.9882, 0.2853, 0.5965], ["O", 0.1988, 0.0135, 0.7502], ["O", 0.7446, 0.2346, 0.9107], ["O", 0.2297, 0.3445, 0.7499], ["O", 0.3118, 0.2695, 0.8276], ["O", 0.1518, 0.4586, 0.8174], ["O", 0.195, 0.547, 0.9682], ["O", 0.6339, 0.6096, 0.9788], ["Nb", 0.7636, 0.7096, 0.6239], ["O", 0.3668, 0.3802, 0.9839], ["O", 0.2689, 0.5567, 0.8942], ["Nb", 0.0897, 0.7977, 0.4717], ["O", 0.8388, 0.9097, 0.8911], ["O", 0.7422, 0.4354, 0.7349], ["O", 0.2947, 0.5731, 0.7629], ["O", 0.0062, 0.2674, 0.9519], ["O", 0.2474, 0.0393, 0.9207], ["O", 0.8621, 0.6471, 0.5813], ["O", 0.4454, 0.8153, 0.5069], ["Nb", 0.7807, 0.0583, 0.9084], ["Nb", 0.5709, 0.4468, 0.7394], ["O", 0.8962, 0.0685, 0.9531], ["O", 0.3921, 0.7501, 0.8704], ["O", 0.2897, 0.846, 0.8009], ["O", 0.7965, 0.1318, 0.8177], ["O", 0.5586, 0.5032, 0.4437], ["O", 0.2557, 0.8081, 0.4447], ["O", 0.6806, 0.0161, 0.6945], ["O", 0.8872, 0.5236, 0.4396], ["O", 0.0507, 0.9271, 0.9225], ["O", 0.7355, 0.3491, 0.4414], ["O", 0.8043, 0.7672, 0.8021], ["O", 0.0417, 0.9402, 0.4503], ["O", 0.9368, 0.1243, 0.885], ["O", 0.805, 0.6905, 0.9142], ["Hf", 0.2261, 0.5111, 0.6356], ["Nb", 0.1346, 0.341, 0.7069], ["O", 0.7075, 0.6685, 0.4322], ["Nb", 0.0919, 0.3316, 0.5649], ["O", 0.8846, 0.8891, 0.7345], ["O", 0.6003, 0.2751, 0.8471], ["O", 0.4356, 0.9852, 0.4469], ["Nb", 0.6549, 0.7401, 0.7828], ["O", 0.7565, 0.5463, 0.5067], ["O", 0.804, 0.6914, 0.7318], ["O", 0.6033, 0.5856, 0.771]]}, "definitions": "The barrier for holes is the channel's valence edge less the insulator's, and that for electrons is the insulator's conduction edge less the channel's. By our own rule, the glass's valence edge passes over one filled level for every 20 anions, which in oxides usually puts it 0.2 to 0.7 eV under the highest, and with nitrogen can put it further. Its conduction edge passes over up to as many empty levels that are spread over fewer than ten atoms.", "run_times": ["r²SCAN and HSE06 on the channel's crystal in our DFT code (8 atoms): 44 s on 16 vCPUs (Intel Xeon).", "melt, quench and vibrations of the glass with PET-MAD, 6 runs (100 atoms): 1,700 to 2,120 s each on 4 vCPUs (AMD EPYC).", "r²SCAN relaxation of the glass in our DFT code, 6 runs (100 atoms): 446 to 1,122 s each on 16 vCPUs (AMD EPYC, Intel Xeon).", "levels of the glass in our DFT code, once with HSE06 and twice with dielectric-dependent PBE0, 6 runs (100 atoms): 338 to 763 s each on 16 vCPUs (AMD EPYC, Intel Xeon).", "melt and quench of the insulator on the channel with PET-MAD, 10 runs (228 atoms): 1,002 to 1,416 s each on 16 vCPUs (AMD EPYC).", "r²SCAN relaxation of the stack in our DFT code, 10 runs (228 atoms): 453 to 1,365 s each on 16 vCPUs (AMD EPYC, Intel Xeon)."]}